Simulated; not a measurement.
{"formula": "Zr3Cu2Au", "space_group": "P4mm", "property": "Bader charges", "method": {"name": "r²SCAN, with Bader's analysis of the density", "program": "our DFT code", "known_error": "In our tests on over 100 crystals, our DFT code's and VASP's mean charges of an element differed by 0.01 e in the median, and by about 0.3 e at most, in perchlorates, where our DFT code's match a calculation with all the electrons."}, "notes": ["Sites are numbered by element in the order of the structure's list, and are given only where an element's atoms differ by 0.05 e or more.", "A Bader charge is not an oxidation state: in a salt it's usually smaller, and in an alloy it also counts how the atoms share the space.", "Our own script averages the atoms' charges, and gives any maximum of the density on a bond between two like atoms of a non-metal or metalloid to those atoms.", "Electrons between the atoms, as in an electride, count as an atom's unless the density has a maximum there.", "The values leave out spin–orbit coupling.", "The remaining notes are on the crystal's structure and ground state.", "r²SCAN can give a metal moments that are too large, or that the real one lacks, and can choose the wrong order."], "caution": "The crystal's structure or ground state is in some doubt; see the notes after the results.", "values": {"mean_charges_e": {"Zr": 1.07, "Cu": -0.88, "Au": -1.18}, "charges_of_unlike_sites_e": {"Zr1": 1.49, "Zr2": 0.84, "Zr3": 0.88, "Cu1": -0.52, "Cu2": -1.24}, "mean_basin_volumes_Å3": {"Zr": 16.9, "Cu": 17.7, "Au": 22.1}, "electrons_outside_the_atoms_per_formula_unit": 0.27}, "structure": {"cell": {"a": 3.349, "c": 9.777}, "sites": [["Zr", "1a", 0, 0, 0], ["Zr", "1a", 0, 0, 0.3312], ["Zr", "1b", 0.5, 0.5, 0.5383], ["Cu", "1a", 0, 0, 0.6945], ["Cu", "1b", 0.5, 0.5, 0.1678], ["Au", "1b", 0.5, 0.5, 0.8356]], "relaxed_in": "r²SCAN", "starting_structure": "a calculated one from the Open Quantum Materials Database"}, "ground_state": {"method": "r²SCAN", "program": "our DFT code", "energy_above_hull_meV_per_atom": 71, "magnetic_order": "antiferromagnetic", "kind_of_order_is_decided_in_this_method": false}, "notes_on_the_results": {"notes": ["The density has maxima away from the nuclei, whose 0.27 electrons per formula unit belong to no atom.", "The remaining notes are on the crystal's structure and ground state.", "The magnetic order is undecided, since the lowest states are too close to rank with confidence."]}, "run_times": {"this_property": ["Our DFT code, r²SCAN single point with Bader charges (12 atoms, 484 k-points, spin-polarised): 61 s on 16 vCPUs (AMD EPYC)."]}}